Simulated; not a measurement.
{"formula": "Sc3Zr2", "space_group": "R-3m", "property": "relaxed structure and formation energy", "method": {"name": "r²SCAN", "program": "dft", "known_error": "On alloys and other crystals with few anions or none in our tests, it missed measured formation enthalpies by 0.05 eV per atom and volumes by 1.5% on average. Its competing phases and elements may have used any of our builds. Put on one zero, their energies agreed within 0.13 meV per atom in nine of ten, but about one magnetic run in fifty ended in another state."}, "notes": ["A learned potential took the relaxation's first steps, and DFT finished it. No distortion of lower symmetry was looked for, except any that an order of spins or orbitals brings, so the crystal may be unstable against one.", "The hull is built from a list of measured and predicted phases of these elements, in the same method. Most of those were relaxed by a learned potential and then loosely by DFT, which in a few left the potential's cell as it was.", "In our tests the cohesive energies of 22 transition metals missed by 0.4 eV per atom on average, and a compound carries its elements' errors in proportion.", "The states at the Fermi level are averaged over about 0.1 eV.", "A label such as Sc1 counts that element's sites, in the structure's order.", "The formation energy is relative to hcp Sc (ferromagnetic in r²SCAN, unlike the real metal; the moments lower that metal by about 40 meV per Sc atom) and ω-Zr (lower in r²SCAN than its usual form)."], "caution": "Some of these results are doubtful; see the notes after them.", "structure": {"cell": {"a": 3.234, "c": 39.946}, "sites": [["Sc", "3a", 0, 0, 0], ["Sc", "6c", 0, 0, 0.2025], ["Zr", "6c", 0, 0, 0.4002]], "relaxed_in": "r²SCAN", "before_relaxation": {"source": "a calculated one from the Alexandria database", "space_group": "R-3m", "cell": {"a": 3.213, "c": 39.777}, "sites": [["Sc", "3a", 0, 0, 0], ["Sc", "6c", 0, 0, 0.2022], ["Zr", "6c", 0, 0, 0.4002]]}}, "values": {"formation_energy_eV_per_atom": 0.07, "energy_above_hull_meV_per_atom": 78, "cohesive_energy_eV_per_atom": 4.62, "band_gap_eV": 0.0, "states_at_fermi_level_per_eV_per_atom": 1.33, "unenhanced_sommerfeld_coefficient_mJ_per_K2_per_mol_of_atoms": 3.14, "density_g_per_cm3": 4.37, "volume_Å3_per_atom": 24.11, "magnetic_order": "antiferromagnetic", "kind_of_order_is_decided_in_this_method": true, "net_moment_μB_per_formula_unit": 0.0, "dimensions_of_bonding": 3, "is_polar": false, "nearest_neighbours_Å": {"Sc–Zr": 3.16, "Sc–Sc": 3.23}, "neighbours": {"Sc1": "6 Sc at 3.23 Å and 6 Zr at 3.26 Å [cuboctahedron]", "Sc2": "3 Zr at 3.16 Å and 9 Sc (6 at 3.23 and 3 at 3.42 Å) [cuboctahedron]", "Zr": "6 Sc (3 at 3.16 and 3 at 3.26 Å) and 6 Zr at 3.23 Å [cuboctahedron]"}, "lowest_mixture_of_other_formulas": [{"formula": "Sc", "share_of_atoms": 0.55}, {"formula": "ScZr8", "space_group": "P6/mmm", "share_of_atoms": 0.45, "formation_energy_eV_per_atom": -0.02, "structure_is_by_analogy": true}], "energy_above_that_mixture_meV_per_atom": 78}, "notes_on_the_results": {"notes": ["Another structure of this formula, one built by analogy with a form of Sc₃Hf₂, in space group C2/c, lies 59 meV per atom below the crystal. That structure has a formation energy of 0.011 eV per atom and 24.0 Å³ per atom, and is listed with 10 atoms in its primitive cell. On its own mesh of k-points, that structure's gap is zero in r²SCAN.", "DFT often gives a metal weak moments that the real one lacks, so this one's may not be real."]}, "run_times": {"relaxation_and_ground_state": ["The learned potential PET-MAD, first guess at the structure, which DFT may not use (5 atoms): 9 s on 4 vCPUs (AMD EPYC).", "r²SCAN single point, 9 runs: from 7 s (5 atoms, 289 k-points, light settings) to 99 s (5 atoms, 1,024 k-points, spin-polarised) on 4 vCPUs (Intel Xeon), summing to 5.4 min.", "r²SCAN single point, 3 runs (10 atoms, spin-polarised): from 11 s (200 k-points, light settings) to 20 s (512 k-points) on 16 vCPUs (Intel Xeon), summing to 47 s.", "r²SCAN relaxation, 2 runs (5 atoms, 361 k-points, spin-polarised, 5 steps): 15 to 16 s each on 16 vCPUs (Intel Xeon).", "r²SCAN single point with band energies (10 atoms, 512 k-points, bands at 88 k-points, spin-polarised): 23 s on 16 vCPUs (Intel Xeon).", "Together these used 49 vCPU-minutes."]}}